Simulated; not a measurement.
{"formula": "LaZn5Ga7", "space_group": "Imm2", "property": "electric field gradients and quadrupole couplings", "method": {"name": "r²SCAN", "program": "dft", "known_error": "In our tests on 74 crystals, 83 quadrupole couplings of various elements lay typically 10% from the measured ones, and within 25% four times in five, though small ones can be far off."}, "notes": ["The gradients are for atoms at rest. Vzz is the tensor's principal value of largest size. A coupling is the size of eQVzz/h, for the isotope's tabulated quadrupole moment Q (Stone, IAEA, INDC(NDS)-0833, 2021). A site's number counts its element's sites in the structure's order."], "caution": "Some of these results are doubtful; see the notes after them.", "values": {"sites": {"La": {"Vzz_1e21_V_per_m2": 1.12, "asymmetry": 0.21, "isotope": "139La", "quadrupole_coupling_size_MHz": 5.56, "highest_NQR_line_MHz": 1.19}, "Zn1": {"Vzz_1e21_V_per_m2": 1.73, "asymmetry": 0.34, "isotope": "67Zn", "quadrupole_coupling_size_MHz": 5.1, "highest_NQR_line_MHz": 1.5}, "Zn2": {"Vzz_1e21_V_per_m2": -1.25, "asymmetry": 0.35, "isotope": "67Zn", "quadrupole_coupling_size_MHz": 3.69, "highest_NQR_line_MHz": 1.08}, "Ga1": {"Vzz_1e21_V_per_m2": 7.41, "asymmetry": 0.68, "Vzz_axis": "along a", "isotope": "69Ga", "quadrupole_coupling_size_MHz": 30.6, "highest_NQR_line_MHz": 16.5}, "Ga2": {"Vzz_1e21_V_per_m2": 5.45, "asymmetry": 0.89, "Vzz_axis": "along a", "isotope": "69Ga", "quadrupole_coupling_size_MHz": 22.5, "highest_NQR_line_MHz": 12.7}, "Ga3": {"Vzz_1e21_V_per_m2": 2.14, "asymmetry": 0.5, "Vzz_axis": "along c", "isotope": "69Ga", "quadrupole_coupling_size_MHz": 8.84, "highest_NQR_line_MHz": 4.6}, "Ga4": {"Vzz_1e21_V_per_m2": 3.51, "asymmetry": 0.19, "Vzz_axis": "at 77° to its shortest bond (to Zn)", "isotope": "69Ga", "quadrupole_coupling_size_MHz": 14.5, "highest_NQR_line_MHz": 7.3}, "Ga5": {"Vzz_1e21_V_per_m2": 7.23, "asymmetry": 0.52, "Vzz_axis": "along a", "isotope": "69Ga", "quadrupole_coupling_size_MHz": 29.9, "highest_NQR_line_MHz": 15.6}}}, "structure": {"cell": {"a": 5.621, "b": 8.969, "c": 8.982}, "sites": [["La", "2a", 0, 0, 0], ["Zn", "2b", 0, 0.5, 0.2771], ["Zn", "8e", 0.2488, 0.2527, 0.2473], ["Ga", "2a", 0, 0, 0.3531], ["Ga", "2a", 0, 0, 0.6447], ["Ga", "2b", 0, 0.5, 0.7155], ["Ga", "4d", 0, 0.2923, 0.4962], ["Ga", "4d", 0, 0.3534, 0.9973]], "relaxed_in": "r²SCAN", "starting_structure": "a calculated one from the Alexandria database"}, "ground_state": {"method": "r²SCAN", "program": "dft", "energy_above_hull_meV_per_atom": 101, "magnetic_order": "none"}, "notes_on_the_results": {"notes": ["By Löwdin's projections, Ga1's p orbital along the axis of Vzz holds 0.59 electrons, and the two across it 0.82 each on average; Ga2's p orbital along the axis of Vzz holds 0.78 electrons, and the two across it 0.84 each on average; Ga5's p orbital along the axis of Vzz holds 0.60 electrons, and the two across it 0.86 each on average. These counts move charge from anions to cations, so they compare only between sites with like neighbours, and to about 0.03 electron. In our tests such counts followed large changes of a gradient, but not always those of about 10%.", "At La, Zn1 and Zn2, a coarser mesh of k-points may change the gradient by up to a quarter, or by 0.04 × 10²¹ V/m² where it is small.", "Where the asymmetry is near 1, Vzz's sign and axis say little."]}, "run_times": {"this_property": ["r²SCAN single point with electric field gradients, 2 runs (13 atoms): 18 s (384 k-points) and 29 s (864 k-points) on 16 vCPUs (AMD EPYC).", "r²SCAN single point (13 atoms, 384 k-points): 22 s on 16 vCPUs (AMD EPYC).", "Together these used 18 vCPU-minutes."]}}